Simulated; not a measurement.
{"formula": "MnSnSb2O8", "space_group": "Cmmm", "property": "magnetic ground state among collinear orders", "method": {"name": "r²SCAN", "program": "dft", "known_error": "On oxides and halides that come out as metals without a U in our tests, it told rightly whether a magnet has a net moment or is an antiferromagnet in 25 of 44, and gave moments to 32 of 38 that have no magnetic order. Its competing phases and elements may have used any of our builds. Put on one zero, their energies agreed within 0.13 meV per atom in nine of ten, but about one magnetic run in fifty ended in another state."}, "notes": ["The moments are spins alone, and a site's is that within a sphere whose radius is about 0.4 of its atom's shortest bond.", "The values with spin–orbit coupling rest on a further run, with no atom moved and the spins started along c. All the others leave it out.", "Plain r²SCAN's moments in the antiferromagnetic metals that we tested were about right where the measured ones are large, but 1 to 2 μB too high where those are about 2 μB or less. Plain r²SCAN also gives moments, small or large, to many metals that have no magnetic order.", "Without a U, r²SCAN can turn an insulating oxide or halide with moments into a metal."], "caution": "Some of these results are doubtful; see the notes after them.", "values": {"magnetic_order": "antiferromagnetic", "kind_of_order_is_decided_in_this_method": true, "net_moment_μB_per_formula_unit": 0.0, "site_moments_μB": {"Mn": [4.06, -4.06]}, "with_spin_orbit": {"sizes_of_spin_moments_μB": {"Mn": 4.06}}, "without_it_on_the_same_k_points": {"sizes_of_spin_moments_μB": {"Mn": 4.06}}, "list_of_orders": [{"order": "the ground state's order (spins opposed in half of the Mn–Mn pairs at 4.75 Å and none at 6.32 Å)", "energy_meV_per_magnetic_atom": -10.6}, {"order": "spins opposed in all of the Mn–Mn pairs at 4.75 Å and none at 6.32 Å", "energy_meV_per_magnetic_atom": -6.6}, {"order": "spins opposed in all of the Mn–Mn pairs at 4.75 Å and all at 6.32 Å", "energy_meV_per_magnetic_atom": -5.7}, {"order": "spins opposed in half of the Mn–Mn pairs at 4.75 Å and all at 6.32 Å", "energy_meV_per_magnetic_atom": -3.0}, {"order": "parallel spins", "energy_meV_per_magnetic_atom": 0}]}, "structure": {"cell": {"a": 6.581, "b": 6.856, "c": 6.318}, "sites": [["Mn", "2a", 0, 0, 0], ["Sn", "2d", 0, 0, 0.5], ["Sb", "4l", 0, 0.5, 0.2463], ["O", "4i", 0, 0.3141, 0], ["O", "4j", 0, 0.3108, 0.5], ["O", "8o", 0.2023, 0, 0.2564]], "relaxed_in": "r²SCAN", "starting_structure": "a calculated one from the Alexandria database"}, "ground_state": {"method": "r²SCAN", "program": "dft", "energy_above_hull_meV_per_atom": 28}, "notes_on_the_results": {"notes": ["By their coarse meshes of k-points, the list's energies can be several meV off.", "Spins are opposed in half of the Mn–Mn pairs at 4.75 Å and in none at 6.32 Å. The spins form alternating (110) layers, 4.7 Å apart.", "This is the lowest state found from six collinear starts. The list's distances and energies, per Mn, are from rougher runs with fewer k-points, on the structure relaxed from parallel spins. With the full k-points, and relaxed only where that promised a gain, this state lies 10.5 meV per Mn below parallel spins. Relaxing this order promised next to no gain, so its structure is the one to which the parallel start relaxed. The list leaves out further states, from +1.2 up."]}}